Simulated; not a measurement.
{"formula": "Mn3Ru4Ga", "space_group": "Pmmm", "property": "plasma frequency and Fermi velocity", "method": {"name": "r²SCAN", "program": "The DFT code and BoltzTraP2 26.3.1", "known_error": "In our tests on 28 metals, its plasma frequencies missed the measured ones by 13% in the median and were mostly too high, most of all in the magnets Fe and FeSn, at 1.7 and 2.6 times the measured."}, "notes": ["BoltzTraP2 interpolated the bands from 5901 irreducible k-points. The sums over the Fermi surface are at 300 K, without spin–orbit coupling. The plasma frequency is Drude's, unscreened. All electrons are taken to have one mean free path λ, which isn't calculated. Correlations that make electrons heavier are left out.", "These are the figures of the magnetic order that is given, and can change much with that order.", "The remaining notes are on the crystal's structure and ground state.", "r²SCAN can give a metal moments that are too large, or that the real one lacks, and can choose the wrong order.", "r²SCAN's large moments on Mn made several metals' volumes over 5% too large in our tests."], "structure": {"cell": {"a": 3.03, "b": 4.2, "c": 8.412}, "sites": [["Mn", "1a", 0, 0, 0], ["Mn", "2r", 0, 0.5, 0.2497], ["Ru", "1f", 0.5, 0.5, 0], ["Ru", "1h", 0.5, 0.5, 0.5], ["Ru", "2s", 0.5, 0, 0.2454], ["Ga", "1c", 0, 0, 0.5]], "relaxed_in": "r²SCAN", "starting_structure": "a calculated one from the Alexandria database"}, "values": {"plasma_frequency_eV": 3.94, "rms_fermi_velocity_1e5_m_per_s": 3.74, "resistivity_times_mean_free_path_1e-16_ohm_m2": 13.0, "lowest_plasma_frequency_eV": 3.2, "highest_plasma_frequency_eV": 4.8, "resistivity_times_mean_free_path_along_best_axis_1e-16_ohm_m2": 9.48, "resistivity_times_mean_free_path_along_worst_axis_1e-16_ohm_m2": 17.8, "spin_polarisation_of_current_percent": 31}, "ground_state": {"method": "r²SCAN", "program": "dft", "energy_above_hull_meV_per_atom": 26, "magnetic_order": "ferrimagnetic"}, "notes_on_the_results": {"notes": ["The plasma frequency is 4.80 eV along a, 3.66 along b and 3.20 along c, with a root mean square of 3.94.", "The resistivity times λ is 9.48 × 10⁻¹⁶ Ω m² along a, 14.3 along b and 17.8 along c, with a harmonic mean of 13.0.", "The mean plasma frequency is 3.19 eV for the majority spin and 2.32 eV for the minority spin, which add in squares. In these sums the two spins have 0.32 and 0.25 states per eV and atom, with root-mean-square velocities of 4.03 and 3.33 × 10⁵ m/s. With one relaxation time, the current's spin polarisation is 31%, in favour of the majority spin."]}, "run_times": {"this_property": ["r²SCAN single point with band energies, 22 runs (8 atoms, 800 k-points, spin-polarised): from 14 s (bands at 130 k-points) to 43 s (bands at 590 k-points) on 16 vCPUs, summing to 7.9 min.", "BoltzTraP2, band interpolation and Boltzmann transport, 4 runs (8 atoms, 17 bands): from 8 s (130 irreducible k-points) to 37 s (2,142 irreducible k-points) on 4 vCPUs (AMD EPYC), summing to 69 s.", "BoltzTraP2, band interpolation and Boltzmann transport (8 atoms, 17 bands, 5,901 irreducible k-points): 2.1 min on 32 vCPUs (Intel Xeon).", "Together these used 3.3 vCPU-hours."]}}